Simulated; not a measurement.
{"formula": "Sr2ZnScO5", "space_group": "Cmc2_1", "property": "Bader charges", "method": {"name": "r²SCAN, with Bader's analysis of the density", "program": "our DFT code", "known_error": "In our tests on over 100 crystals, our DFT code's and VASP's mean charges of an element differed by 0.01 e in the median, and by about 0.3 e at most, in perchlorates, where our DFT code's match a calculation with all the electrons."}, "notes": ["Sites are numbered by element in the order of the structure's list, and are given only where an element's atoms differ by 0.05 e or more.", "A Bader charge is not an oxidation state: in a salt it's usually smaller, and in an alloy it also counts how the atoms share the space.", "Our own script averages the atoms' charges, and gives any maximum of the density on a bond between two like atoms of a non-metal or metalloid to those atoms.", "Electrons between the atoms, as in an electride, count as an atom's unless the density has a maximum there.", "The remaining notes are on the crystal's structure and ground state.", "r²SCAN can give a metal moments that are too large, or that the real one lacks, and can choose the wrong order."], "caution": "The crystal's structure or ground state is in some doubt; see the notes after the results.", "structure": {"cell": {"a": 3.301, "b": 14.037, "c": 10.337}, "sites": [["Sr", "4a", 0, 0.1166, 0], ["Sr", "4a", 0, 0.1318, 0.4081], ["Zn", "4a", 0, 0.4907, 0.2264], ["Sc", "4a", 0, 0.2141, 0.6979], ["O", "4a", 0, 0.0592, 0.6609], ["O", "4a", 0, 0.2882, 0.0627], ["O", "4a", 0, 0.2999, 0.328], ["O", "4a", 0, 0.3635, 0.6963], ["O", "4a", 0, 0.4995, 0.9119]], "relaxed_in": "r²SCAN", "starting_structure": "a calculated one from the Alexandria database"}, "values": {"mean_charges_e": {"Sr": 1.58, "Zn": 1.3, "Sc": 2.06, "O": -1.3}, "charges_of_unlike_sites_e": {"O1": -1.21, "O2": -1.31, "O3": -1.37, "O4": -1.37, "O5": -1.26}, "mean_basin_volumes_Å3": {"Sr": 15.5, "Zn": 9.9, "Sc": 8.6, "O": 14.0}}, "ground_state": {"method": "r²SCAN", "program": "our DFT code", "energy_above_hull_meV_per_atom": 114, "magnetic_order": "ferromagnetic"}, "notes_on_the_results": {"notes": ["The remaining notes are on the crystal's structure and ground state.", "The crystal's carriers and moments are those of holes in its anions' p bands. A functional without exact exchange spreads such holes too far, and so can a hybrid on the same symmetric structure. A real crystal would probably trap them, on single anions or in bonds between two, and not be a magnetic metal."]}, "run_times": {"this_property": ["Our DFT code, r²SCAN single point with Bader charges (18 atoms, 432 k-points, spin-polarised): 69 s on 16 vCPUs (AMD EPYC)."]}}